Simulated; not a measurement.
{"formula": "C10H16CdN6NiO2", "space_group": "C2/c", "property": "magnetic ground state among collinear orders", "method": {"name": "r²SCAN+rVV10", "program": "dft", "known_error": "On insulators without a U in our tests, it told rightly whether a magnet has a net moment or is an antiferromagnet in 124 of 135, missed measured ordered moments by 0.4 μB on average, and gave an order to 9 of 22 that really have none. Its competing phases and elements may have used any of our builds. Put on one zero, their energies agreed within 0.13 meV per atom in nine of ten, but about one magnetic run in fifty ended in another state."}, "notes": ["The gap in r²SCAN+rVV10 is typically 20 to 30% too narrow, by our tests."], "values": {"magnetic_order": "none", "kind_of_order_is_decided_in_this_method": true, "net_moment_μB_per_formula_unit": 0.0}, "structure": {"cell": {"a": 10.858, "b": 10.297, "c": 13.978, "beta": 109.09}, "sites": [["Cd", "4e", 0, 0.1149, 0.25], ["Ni", "4c", 0.25, 0.25, 0], ["C", "8f", 0.0171, 0.4704, 0.5522], ["C", "8f", 0.1373, 0.299, 0.6511], ["C", "8f", 0.1611, 0.1805, 0.0788], ["C", "8f", 0.1791, 0.1282, 0.9024], ["C", "8f", 0.233, 0.1944, 0.6482], ["O", "8f", 0.0969, 0.3619, 0.5549], ["N", "8f", 0.1073, 0.1363, 0.1305], ["N", "8f", 0.1343, 0.0519, 0.8394], ["N", "8f", 0.1528, 0.2464, 0.3698], ["H", "8f", 0.073, 0.4409, 0.9332], ["H", "8f", 0.0688, 0.458, 0.1099], ["H", "8f", 0.0532, 0.256, 0.6663], ["H", "8f", 0.1054, 0.3122, 0.3993], ["H", "8f", 0.186, 0.1789, 0.4256], ["H", "8f", 0.1833, 0.3705, 0.7103], ["H", "8f", 0.1843, 0.1238, 0.5891], ["H", "8f", 0.2365, 0.357, 0.2796]], "relaxed_in": "r²SCAN+rVV10", "starting_structure": "a measured one from the Crystallography Open Database"}, "ground_state": {"method": "r²SCAN+rVV10", "program": "dft", "energy_above_hull_meV_per_atom": 220}, "notes_on_the_results": {"notes": ["No moments survive from a start with parallel spins."]}}